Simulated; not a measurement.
{"material": "amorphous Si₇₅Zr₁₆Mg₉ oxide", "family": "silicate glasses and oxynitrides", "design": {"base": "Si", "second": "Mg", "second_percent": 9, "third": "Zr", "third_percent": 16, "fourth": null, "fourth_percent": 0, "nitrogen": 0}, "nominal_atomic_percent": {"Mg": 3.09, "O": 65.64, "Si": 25.77, "Zr": 5.5}, "method": "One cell of this glass, which learned potentials quenched from the melt and DFT then relaxed. One cell's values scatter about the glass's. Springs kept the hot anions from pairing. So fast a quench leaves more disorder than a real glass has, and the composition may really crystallise or unmix. VASP then calculated the cells in r²SCAN+rVV10 at one k-point, without spin. A cell counts as relaxed if no force is over 0.15 eV/Å. A learned potential proposes how the ions follow a strain or a field, and directions in which it slides are pinned. That can leave one cell's modulus a fifth too high. The moduli are Voigt's averages, an upper bound. Neighbours are counted within 1.32 times the cation's usual distance to its three nearest anions, and their means are over the cations. The mean bond length averages each kind of bond's median. The formation energy is from the elements' crystals and molecules, whose runs had their own cutoff and k-meshes, with no correction. The electrons' responses are plain r²SCAN's. The spectrum is of independent electrons on a finer mesh, with the empty bands raised by HSE06's shift. Tauc's line is fitted where α is 30,000 to 200,000 per cm, and no gap is given where it ends well below the cells' lowest transitions. The index is at 633 nm, from ε∞ in a finite field, with that spectrum's dispersion.", "check_against_measurements": {"summary": "Against measurements on dense films and bulk glasses of oxides and oxynitrides, this method's mean error, and its root-mean-square error in a change, were: density 1% low and 5% (45 cases); Young's modulus 18% low and 21% (29 cases); index 1% high and 3% (34 cases); dielectric constant κ 3% low and 37% (76 cases); Tauc gap 13% low and 23% (31 cases, and 1 with no value). Over amorphous materials of all sorts, they were 1% high and 2% for 50 bond lengths, and 1% high and 13% for 53 coordination numbers. No formation energy or thermal conductivity was compared.", "properties": {"density": {"bar": "met", "least_change_taken_as_resolved": "12%"}, "Young's modulus": {"bar": "missed, with an error in a change of 21% (23% among films), against a bar of 11% and 64% for predicting no change", "least_change_taken_as_resolved": "26%"}, "refractive index": {"bar": "missed, with an error in a change of 4.1% among films, against a bar of 3.5% and 19% for predicting no change", "least_change_taken_as_resolved": "7%"}, "dielectric constant κ": {"bar": "missed, with an error in a change of 37% (45% among films), against a bar of 15% and 90% for predicting no change", "least_change_taken_as_resolved": "57%"}, "Tauc gap": {"bar": "missed, with an error in a change of 23%, against a bar of 9% and 39% for predicting no change", "least_change_taken_as_resolved": "26%"}, "mean bond length": {"bar": "missed, with an error in a change of 2.7% among films, against a bar of 2% and 22% for predicting no change", "least_change_taken_as_resolved": "4%"}, "mean coordination number": {"bar": "missed, with an error in a change of 13% (15% among films), against a bar of 10% and 69% for predicting no change", "least_change_taken_as_resolved": "17%"}}}, "atoms_in_the_cell": {"Mg": 4, "O": 66, "Si": 26, "Zr": 5}, "density_g_per_cm3": 2.756, "youngs_modulus_gpa": 74.986, "mean_coordination": 4.286, "mean_bond_length_angstrom": 1.761, "formation_energy_ev_per_atom": -3.05, "bulk_modulus_gpa": 46.977, "shear_modulus_gpa": 30.384, "failures": [], "structure_from_the_learned_potential": {"cubic_cell_side_angstrom": 11.234, "positions_angstrom": {"Mg": [[3.358, 8.641, 6.343], [5.341, 5.334, 10.561], [9.662, 8.06, 0.698], [8.191, 10.004, 9.167]], "O": [[10.583, 9.17, 1.84], [9.436, 4.279, 8.989], [5.139, 5.907, 8.722], [0.095, 1.296, 10.899], [4.868, 2.221, 5.671], [5.291, 1.327, 9.171], [3.802, 10.163, 10.42], [0.634, 1.899, 5.042], [4.849, 4.973, 6.143], [6.893, 2.011, 2.994], [2.63, 0.836, 3.706], [2.33, 2.035, 1.433], [10.255, 9.037, 5.512], [7.147, 5.914, 0.192], [8.361, 0.473, 8.23], [2.23, 5.645, 9.8], [6.609, 3.599, 10.205], [9.77, 4.951, 0.924], [4.662, 1.065, 1.974], [1.155, 9.132, 9.738], [4.077, 5.629, 0.872], [5.007, 9.21, 1.215], [0.124, 0.082, 3.22], [1.401, 10.468, 5.28], [5.308, 4.109, 2.722], [0.436, 10.021, 7.56], [7.476, 8.428, 0.979], [2.723, 10.597, 1.527], [1.563, 3.896, 3.276], [4.209, 3.66, 9.754], [5.654, 0.092, 4.189], [2.881, 4.538, 7.707], [6.874, 10.891, 1.82], [1.398, 8.046, 6.062], [11.177, 4.388, 6.958], [10.103, 4.767, 3.727], [1.733, 2.994, 9.627], [11.231, 7.159, 10.977], [6.501, 9.295, 8.143], [5.396, 10.929, 6.694], [1.741, 0.468, 9.069], [1.375, 5.448, 5.105], [11.013, 2.578, 1.892], [3.564, 5.814, 3.518], [6.611, 10.229, 10.481], [5.936, 6.656, 2.468], [7.252, 1.331, 5.931], [8.999, 2.462, 0.076], [5.184, 8.458, 5.867], [7.879, 4.288, 2.532], [2.734, 8.111, 0.592], [3.234, 6.869, 7.125], [0.054, 7.172, 8.318], [9.633, 8.796, 9.881], [9.576, 0.357, 1.413], [1.247, 6.443, 2.498], [7.653, 9.571, 5.787], [9.242, 2.708, 6.726], [8.66, 6.719, 2.292], [6.092, 3.326, 7.671], [8.942, 10.293, 3.595], [10.953, 2.112, 8.431], [3.154, 9.85, 7.924], [6.791, 3.845, 4.943], [9.551, 0.233, 5.869], [1.439, 4.385, 0.727]], "Si": [[10.206, 1.673, 0.773], [11.096, 8.118, 9.646], [4.692, 5.578, 2.357], [5.682, 3.59, 6.114], [1.169, 0.528, 4.334], [9.238, 5.159, 2.422], [10.176, 3.406, 7.87], [3.503, 9.489, 0.625], [1.699, 10.157, 8.604], [5.582, 2.901, 9.168], [6.698, 3.567, 3.341], [3.082, 0.803, 2.149], [9.052, 10.087, 5.174], [6.037, 0.681, 2.722], [10.144, 10.511, 2.495], [6.227, 9.408, 6.536], [7.205, 6.882, 1.505], [5.758, 0.857, 5.608], [1.277, 3.212, 1.746], [4.223, 5.639, 7.483], [1.977, 5.536, 3.56], [6.465, 9.734, 0.777], [8.603, 1.157, 6.827], [0.486, 9.383, 6.081], [0.817, 1.689, 9.529], [2.722, 4.193, 9.326]], "Zr": [[1.768, 6.392, 0.486], [0.077, 3.771, 4.937], [1.311, 6.231, 7.151], [8.494, 4.242, 10.746], [5.048, 10.613, 8.996]]}}, "structure_relaxed_by_dft": {"cubic_cell_side_angstrom": 11.212, "positions_angstrom": {"Mg": [[3.349, 8.616, 6.31], [5.336, 5.322, 10.559], [9.635, 8.049, 0.685], [8.164, 9.984, 9.141]], "O": [[10.584, 9.139, 1.825], [9.412, 4.283, 8.975], [5.142, 5.904, 8.727], [0.107, 1.296, 10.886], [4.851, 2.225, 5.661], [5.274, 1.316, 9.161], [3.767, 10.145, 10.386], [0.656, 1.886, 5.062], [4.862, 4.982, 6.137], [6.898, 2.012, 2.984], [2.646, 0.835, 3.707], [2.317, 2.032, 1.433], [10.239, 9.006, 5.491], [7.126, 5.91, 0.213], [8.339, 0.475, 8.214], [2.203, 5.649, 9.756], [6.593, 3.59, 10.21], [9.768, 4.962, 0.926], [4.661, 1.072, 1.954], [1.149, 9.118, 9.725], [4.059, 5.617, 0.877], [4.993, 9.196, 1.203], [0.136, 0.081, 3.22], [1.418, 10.43, 5.271], [5.306, 4.105, 2.72], [0.43, 9.989, 7.541], [7.461, 8.42, 0.978], [2.714, 10.578, 1.527], [1.555, 3.886, 3.279], [4.199, 3.655, 9.744], [5.645, 0.093, 4.17], [2.895, 4.525, 7.685], [6.872, 10.88, 1.802], [1.4, 8.006, 6.044], [11.172, 4.379, 6.961], [10.096, 4.78, 3.738], [1.719, 2.998, 9.597], [11.192, 7.145, 10.949], [6.481, 9.26, 8.115], [5.382, 10.897, 6.672], [1.741, 0.471, 9.035], [1.377, 5.426, 5.117], [10.979, 2.577, 1.901], [3.554, 5.804, 3.527], [6.587, 10.204, 10.444], [5.915, 6.657, 2.484], [7.234, 1.331, 5.915], [8.98, 2.464, 0.077], [5.171, 8.427, 5.825], [7.877, 4.291, 2.528], [2.722, 8.089, 0.586], [3.236, 6.871, 7.143], [0.034, 7.167, 8.293], [9.599, 8.79, 9.862], [9.569, 0.343, 1.403], [1.234, 6.426, 2.499], [7.641, 9.543, 5.764], [9.225, 2.71, 6.701], [8.644, 6.724, 2.304], [6.086, 3.316, 7.665], [8.932, 10.265, 3.574], [10.912, 2.099, 8.419], [3.146, 9.821, 7.89], [6.795, 3.84, 4.939], [9.535, 0.23, 5.849], [1.424, 4.374, 0.715]], "Si": [[10.186, 1.669, 0.772], [11.063, 8.112, 9.621], [4.676, 5.571, 2.362], [5.68, 3.589, 6.108], [1.185, 0.521, 4.337], [9.235, 5.167, 2.429], [10.153, 3.405, 7.857], [3.485, 9.472, 0.618], [1.697, 10.135, 8.583], [5.574, 2.891, 9.163], [6.699, 3.566, 3.337], [3.081, 0.806, 2.145], [9.041, 10.059, 5.153], [6.033, 0.688, 2.707], [10.145, 10.481, 2.484], [6.213, 9.372, 6.503], [7.187, 6.881, 1.524], [5.739, 0.856, 5.593], [1.266, 3.209, 1.748], [4.231, 5.643, 7.48], [1.966, 5.524, 3.571], [6.451, 9.722, 0.767], [8.587, 1.155, 6.806], [0.492, 9.346, 6.065], [0.814, 1.686, 9.506], [2.715, 4.189, 9.306]], "Zr": [[1.742, 6.38, 0.485], [0.07, 3.746, 4.945], [1.315, 6.209, 7.158], [8.478, 4.247, 10.734], [5.028, 10.581, 8.964]]}}, "run_times": ["melt and quench on the learned potential PET-MAD-S 1.6 (with VASP's single points, to correct its pressure), 6 runs (99 to 102 atoms): 4,796 to 5,144 s each on 4 vCPUs (AMD EPYC).", "r²SCAN+rVV10 relaxation in VASP, 6 runs (99 to 102 atoms): 381 to 675 s each on 16 vCPUs (AMD EPYC).", "r²SCAN response to a field in VASP, 4 runs (99 to 102 atoms): 1,205 to 3,153 s each on 16 vCPUs (AMD EPYC, Intel Xeon).", "r²SCAN response to a field in VASP (again, by damped steps, as the Born charges had missed their sum rule) (102 atoms): 2,715 s on 16 vCPUs (AMD EPYC).", "r²SCAN+rVV10 force constants in VASP, 4 runs (99 to 102 atoms): 514 to 937 s each on 16 vCPUs (AMD EPYC).", "r²SCAN+rVV10 elastic constants in VASP, 6 runs (99 to 102 atoms): 936 to 3,463 s each on 16 vCPUs (AMD EPYC).", "HSE06 levels in VASP, 4 runs (99 to 102 atoms): 159 to 243 s each on 16 vCPUs (AMD EPYC).", "r²SCAN optical spectrum in VASP, 4 runs (99 to 102 atoms): 601 to 1,092 s each on 16 vCPUs (AMD EPYC)."]}